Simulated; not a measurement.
{"formula": "Ca3MnSc3Se8", "space_group": "R-3m", "property": "altermagnetism and spin splitting", "method": {"name": "r²SCAN", "program": "dft", "known_error": "Its classing of a given order agreed with a second analysis for all 137 antiferromagnets in our tests, so it is as sure as the calculated order and structure."}, "notes": ["These values belong to the calculated collinear order, which may well not be the real one, and another order would have others.", "The remaining notes are on the crystal's structure and ground state.", "Without a U, r²SCAN can turn an insulating sulfide or selenide with moments into a metal, as r²SCAN did GaV₄S₈ in our tests, though most such metals had no gap in HSE06 either.", "r²SCAN can give a metal moments that are too large, or that the real one lacks, and can choose the wrong order."], "caution": "The crystal's structure or ground state is in some doubt; see the notes after the results.", "values": {"is_altermagnet": false, "largest_spin_moment_within_a_sphere_μB": 4.44}, "structure": {"cell": {"a": 7.885, "c": 20.011}, "sites": [["Ca", "9d", 0.5, 0, 0.5], ["Mn", "3a", 0, 0, 0], ["Sc", "9e", 0.5, 0, 0], ["Se", "6c", 0, 0, 0.2563], ["Se", "18h", 0.1651, 0.8349, 0.5908]], "relaxed_in": "r²SCAN", "starting_structure": "a calculated one from the Alexandria database"}, "ground_state": {"method": "r²SCAN", "program": "dft", "energy_above_hull_meV_per_atom": 60, "magnetic_order": "antiferromagnetic", "kind_of_order_is_decided_in_this_method": false}, "notes_on_the_results": {"notes": ["In the calculated order, spins are parallel out to 7.88 Å, and opposed in all of the Mn–Mn pairs at 8.08 Å and in all at 11.29 Å. The real crystal's pattern can be another.", "It isn't an altermagnet, since a translation takes one spin's atoms to the other's, which makes the two spins' bands the same at every k-point. None of the orders that were searched is one.", "The remaining notes are on the crystal's structure and ground state.", "The magnetic order is undecided, since the lowest states are too close to rank with confidence.", "The ground state's Fermi level lies about 0.5 eV above a gap of about 0.5 eV, with 2 electrons between them for every 30 atoms."]}}